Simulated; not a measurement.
{"material": "amorphous B₆₆Zr₁₆Al₁₃Si₅ oxynitride with 38% N", "family": "silicate glasses and oxynitrides", "design": {"base": "B", "second": "Si", "second_percent": 5, "third": "Zr", "third_percent": 16, "fourth": "Al", "fourth_percent": 13, "nitrogen": 38}, "nominal_atomic_percent": {"Al": 5.53, "B": 28.1, "N": 21.82, "O": 35.6, "Si": 2.13, "Zr": 6.81}, "method": "One cell of this glass, which learned potentials quenched from the melt and DFT then relaxed. One cell's values scatter about the glass's. Springs kept the hot anions from pairing. So fast a quench leaves more disorder than a real glass has, and the composition may really crystallise or unmix. VASP then calculated the cells in r²SCAN+rVV10 at one k-point, without spin. A cell counts as relaxed if no force is over 0.15 eV/Å. A learned potential proposes how the ions follow a strain or a field, and directions in which it slides are pinned. That can leave one cell's modulus a fifth too high. The moduli are Voigt's averages, an upper bound. Neighbours are counted within 1.32 times the cation's usual distance to its three nearest anions, and their means are over the cations. The mean bond length averages each kind of bond's median. The formation energy is from the elements' crystals and molecules, whose runs had their own cutoff and k-meshes, with no correction. The electrons' responses are plain r²SCAN's. The spectrum is of independent electrons on a finer mesh, with the empty bands raised by HSE06's shift. Tauc's line is fitted where α is 30,000 to 200,000 per cm, and no gap is given where it ends well below the cells' lowest transitions. The index is at 633 nm, from ε∞ in a finite field, with that spectrum's dispersion.", "check_against_measurements": {"summary": "Against measurements on dense films and bulk glasses of oxides and oxynitrides, this method's mean error, and its root-mean-square error in a change, were: density 1% low and 5% (45 cases); Young's modulus 18% low and 21% (29 cases); index 1% high and 3% (34 cases); dielectric constant κ 3% low and 37% (76 cases); Tauc gap 13% low and 23% (31 cases, and 1 with no value). Over amorphous materials of all sorts, they were 1% high and 2% for 50 bond lengths, and 1% high and 13% for 53 coordination numbers. No formation energy or thermal conductivity was compared.", "properties": {"density": {"bar": "met", "least_change_taken_as_resolved": "12%"}, "Young's modulus": {"bar": "missed, with an error in a change of 21% (23% among films), against a bar of 11% and 64% for predicting no change", "least_change_taken_as_resolved": "26%"}, "refractive index": {"bar": "missed, with an error in a change of 4.1% among films, against a bar of 3.5% and 19% for predicting no change", "least_change_taken_as_resolved": "7%"}, "dielectric constant κ": {"bar": "missed, with an error in a change of 37% (45% among films), against a bar of 15% and 90% for predicting no change", "least_change_taken_as_resolved": "57%"}, "Tauc gap": {"bar": "missed, with an error in a change of 23%, against a bar of 9% and 39% for predicting no change", "least_change_taken_as_resolved": "26%"}, "mean bond length": {"bar": "missed, with an error in a change of 2.7% among films, against a bar of 2% and 22% for predicting no change", "least_change_taken_as_resolved": "4%"}, "mean coordination number": {"bar": "missed, with an error in a change of 13% (15% among films), against a bar of 10% and 69% for predicting no change", "least_change_taken_as_resolved": "17%"}}}, "atoms_in_the_cell": {"Al": 6, "B": 28, "N": 22, "O": 36, "Si": 2, "Zr": 7}, "density_g_per_cm3": 2.836, "youngs_modulus_gpa": 67.878, "mean_coordination": 3.605, "mean_bond_length_angstrom": 1.669, "formation_energy_ev_per_atom": -2.096, "static_dielectric_constant": 6.825, "refractive_index": 1.821, "tauc_gap_ev": 4.103, "bulk_modulus_gpa": 66.466, "shear_modulus_gpa": 25.522, "electronic_dielectric_constant": 3.216, "hse06_gap_between_levels_at_gamma_ev": 4.099, "failures": [], "structure_from_the_learned_potential": {"cubic_cell_side_angstrom": 10.624, "positions_angstrom": {"Al": [[9.864, 6.605, 9.605], [4.429, 0.272, 8.634], [7.33, 9.715, 5.593], [6.453, 8.705, 8.705], [9.54, 10.372, 9.138], [2.997, 4.003, 3.861]], "B": [[10.324, 1.528, 3.564], [2.323, 2.976, 6.961], [1.122, 8.552, 9.161], [7.536, 4.0, 6.579], [4.882, 4.443, 2.155], [5.712, 3.656, 4.524], [8.939, 0.278, 6.581], [0.231, 7.628, 2.698], [8.587, 6.559, 2.927], [6.243, 6.433, 2.184], [2.216, 6.401, 9.37], [1.017, 10.528, 5.036], [9.649, 3.51, 3.183], [1.127, 5.172, 6.286], [7.39, 4.172, 2.43], [5.716, 2.041, 2.6], [9.994, 8.896, 0.654], [7.065, 8.322, 3.339], [3.359, 1.26, 3.365], [9.406, 2.324, 7.79], [10.352, 5.382, 1.678], [7.674, 2.196, 5.947], [7.083, 0.738, 9.448], [8.152, 5.761, 8.086], [2.611, 0.47, 6.592], [1.314, 6.437, 4.449], [2.652, 1.716, 10.361], [7.26, 2.273, 0.739]], "N": [[1.028, 7.137, 8.922], [6.367, 8.833, 6.84], [0.807, 6.408, 5.825], [9.003, 6.872, 7.788], [0.203, 0.321, 4.142], [8.488, 5.197, 9.411], [4.633, 9.121, 8.991], [1.496, 3.981, 6.549], [5.351, 5.575, 1.404], [9.984, 6.413, 2.579], [4.784, 1.132, 3.137], [6.043, 7.791, 2.545], [9.547, 0.892, 7.705], [7.49, 5.723, 2.495], [4.495, 4.225, 4.969], [7.131, 5.2, 7.206], [0.177, 8.711, 1.811], [7.869, 0.821, 5.791], [8.522, 2.983, 6.863], [7.565, 3.648, 0.944], [5.956, 3.547, 2.967], [6.707, 3.264, 5.559]], "O": [[3.618, 4.115, 2.239], [2.614, 2.265, 3.859], [3.844, 0.066, 6.932], [8.298, 7.744, 3.603], [10.592, 5.487, 0.326], [1.093, 7.641, 3.77], [7.653, 10.09, 9.239], [2.031, 1.662, 6.694], [4.185, 6.555, 6.918], [10.341, 2.772, 4.115], [10.058, 10.23, 0.187], [1.792, 10.069, 5.978], [7.84, 1.652, 10.224], [6.792, 9.543, 3.934], [4.113, 8.779, 4.643], [6.595, 7.219, 9.603], [0.155, 9.265, 8.447], [9.334, 7.99, 10.529], [1.898, 5.374, 3.895], [3.283, 6.981, 9.988], [10.081, 2.917, 8.843], [3.909, 9.034, 1.094], [3.51, 3.286, 7.705], [2.711, 0.033, 3.012], [3.053, 0.943, 9.347], [2.028, 9.188, 9.919], [2.263, 5.053, 9.176], [10.278, 4.03, 2.009], [6.486, 1.523, 1.552], [3.201, 2.992, 10.438], [9.107, 9.505, 6.256], [4.973, 4.585, 9.122], [8.35, 3.628, 3.34], [9.998, 1.39, 2.243], [5.916, 1.114, 8.947], [1.725, 1.353, 0.636]], "Si": [[3.462, 3.982, 9.236], [3.569, 8.587, 10.223]], "Zr": [[4.448, 8.513, 6.559], [6.437, 5.433, 10.3], [10.336, 7.877, 6.906], [0.908, 0.078, 1.897], [5.052, 4.848, 6.846], [4.676, 9.518, 2.914], [9.412, 3.727, 10.469]]}}, "structure_relaxed_by_dft": {"cubic_cell_side_angstrom": 10.616, "positions_angstrom": {"Al": [[9.856, 6.597, 9.596], [4.46, 0.285, 8.624], [7.319, 9.723, 5.563], [6.485, 8.689, 8.692], [9.559, 10.362, 9.111], [2.957, 3.999, 3.884]], "B": [[10.284, 1.512, 3.568], [2.305, 2.95, 6.983], [1.127, 8.526, 9.116], [7.526, 4.001, 6.571], [4.851, 4.44, 2.157], [5.691, 3.654, 4.51], [8.943, 0.292, 6.549], [0.196, 7.633, 2.715], [8.567, 6.546, 2.925], [6.224, 6.432, 2.179], [2.216, 6.387, 9.384], [1.06, 10.521, 4.989], [9.634, 3.504, 3.182], [1.144, 5.153, 6.314], [7.369, 4.16, 2.431], [5.685, 2.036, 2.583], [9.999, 8.896, 0.645], [7.052, 8.333, 3.303], [3.347, 1.256, 3.41], [9.406, 2.329, 7.765], [10.35, 5.381, 1.679], [7.682, 2.21, 5.909], [7.114, 0.754, 9.402], [8.141, 5.756, 8.076], [2.614, 0.453, 6.595], [1.284, 6.429, 4.469], [2.706, 1.718, 10.41], [7.236, 2.278, 0.726]], "N": [[1.024, 7.108, 8.935], [6.376, 8.82, 6.823], [0.83, 6.398, 5.859], [8.977, 6.873, 7.779], [0.186, 0.319, 4.147], [8.482, 5.198, 9.406], [4.677, 9.123, 8.991], [1.475, 3.942, 6.546], [5.311, 5.579, 1.407], [9.96, 6.407, 2.58], [4.762, 1.131, 3.134], [6.043, 7.809, 2.484], [9.548, 0.898, 7.68], [7.461, 5.711, 2.501], [4.481, 4.23, 4.958], [7.121, 5.204, 7.195], [0.166, 8.713, 1.822], [7.876, 0.834, 5.746], [8.527, 2.993, 6.837], [7.549, 3.641, 0.953], [5.933, 3.538, 2.952], [6.695, 3.272, 5.541]], "O": [[3.589, 4.106, 2.264], [2.604, 2.257, 3.923], [3.853, 0.064, 6.936], [8.273, 7.743, 3.595], [10.581, 5.492, 0.324], [1.04, 7.644, 3.806], [7.684, 10.089, 9.214], [2.015, 1.63, 6.739], [4.171, 6.545, 6.956], [10.335, 2.767, 4.107], [10.095, 10.234, 0.167], [1.815, 10.051, 5.947], [7.846, 1.669, 10.206], [6.759, 9.547, 3.909], [4.124, 8.755, 4.656], [6.612, 7.217, 9.61], [0.145, 9.236, 8.403], [9.337, 7.997, 10.504], [1.855, 5.367, 3.892], [3.282, 6.982, 10.0], [10.071, 2.918, 8.835], [3.869, 9.065, 1.08], [3.498, 3.269, 7.715], [2.696, 0.012, 3.089], [3.117, 0.948, 9.399], [2.064, 9.195, 9.805], [2.283, 5.038, 9.185], [10.254, 4.03, 2.007], [6.448, 1.517, 1.524], [3.251, 3.003, 10.468], [9.094, 9.501, 6.221], [4.995, 4.571, 9.12], [8.333, 3.618, 3.344], [9.959, 1.369, 2.239], [5.957, 1.132, 8.873], [1.788, 1.365, 0.707]], "Si": [[3.484, 3.973, 9.243], [3.583, 8.593, 10.19]], "Zr": [[4.45, 8.499, 6.571], [6.438, 5.435, 10.304], [10.291, 7.869, 6.863], [0.906, 0.082, 1.922], [5.046, 4.839, 6.839], [4.656, 9.501, 2.907], [9.4, 3.718, 10.461]]}}, "run_times": ["melt and quench on the learned potential PET-MAD-S 1.6 (with VASP's single points, to correct its pressure), 6 runs (101 atoms): 4,401 to 6,890 s each on 4 vCPUs (AMD EPYC, Intel Xeon).", "r²SCAN+rVV10 relaxation in VASP, 6 runs (101 atoms): 254 to 1,056 s each on 16 vCPUs (AMD EPYC).", "r²SCAN response to a field in VASP, 4 runs (101 atoms): 826 to 1,568 s each on 16 vCPUs (AMD EPYC, Intel Xeon).", "r²SCAN+rVV10 force constants in VASP, 4 runs (101 atoms): 388 to 1,370 s each on 16 vCPUs (AMD EPYC, Intel Xeon).", "r²SCAN+rVV10 elastic constants in VASP, 5 runs (101 atoms): 566 to 1,083 s each on 16 vCPUs (AMD EPYC, Intel Xeon).", "HSE06 levels in VASP, 4 runs (101 atoms): 101 to 141 s each on 16 vCPUs (AMD EPYC, Intel Xeon).", "r²SCAN optical spectrum in VASP, 4 runs (101 atoms): 373 to 588 s each on 16 vCPUs (AMD EPYC).", "r²SCAN+rVV10 elastic constants in VASP, with no result: 858 s on 16 vCPUs (AMD EPYC)."]}